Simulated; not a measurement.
{"formula": "Ag3AsO4", "space_group": "C2/c", "property": "large polarons", "method": {"name": "r²SCAN, by Fröhlich's model and Feynman's solution of it, from the band masses, the Born charges and the vibrations at Γ", "program": "dft", "known_error": "In our tests on six simple semiconductors and halides, the electrons' coupling lay within 20% of the value that follows from measurements in five (listed by Devreese, arXiv:cond-mat/0004497) and was half of it in CuCl (whose measured phonon we took from memory), and holes, edges of d or f bands and compounds of Pb, Bi or Po weren't tested."}, "notes": ["Spin–orbit coupling is left out. Where an edge is made of the levels of As, other than s levels, it can change that carrier's mass severalfold, and the other values change with the mass.", "Masses are in electron masses, at the polar phonons' energy from each band edge, and α is the Fröhlich coupling. The model leaves out short-range forces, which can trap a carrier whatever its α.", "Here k is in the reciprocal vectors of the cell that is given.", "The remaining notes are on the crystal's structure and ground state.", "r²SCAN puts Cu's and Ag's filled d levels too high, so such a compound's gap is typically 0.8 to 1.5 eV too narrow, and can close."], "caution": "Some of these results are doubtful; see the notes after them.", "structure": {"cell": {"a": 10.14, "b": 4.985, "c": 10.296, "beta": 115.47}, "sites": [["Ag", "4a", 0, 0, 0], ["Ag", "8f", 0.2348, 0.4473, 0.0924], ["As", "4e", 0, 0.5202, 0.25], ["O", "8f", 0.0897, 0.3252, 0.3973], ["O", "8f", 0.1214, 0.2841, 0.7195]], "relaxed_in": "r²SCAN", "starting_structure": "a guess, made by putting other elements into another crystal's structure, and relaxing or resizing it with learned potentials"}, "values": {"electron_frohlich_coupling": 1.68, "electron_polaron_binding_meV": 49, "electron_polaron_mass_m_e": 0.71, "hole_frohlich_coupling": 3.08, "hole_polaron_binding_meV": 93, "hole_polaron_mass_m_e": 3.5, "mean_longitudinal_polar_phonon_meV": 29}, "ground_state": {"method": "r²SCAN", "program": "dft", "energy_above_hull_meV_per_atom": 0, "magnetic_order": "none"}, "notes_on_the_results": {"notes": ["ε∞ is 5.05 and ε₀ is 9.61, and 1/ε∞ − 1/ε₀, as a mean over directions, is 0.0940. The longitudinal polar modes that screen most lie between 6 and 98 meV. One mean stands for them only roughly.", "Electrons, at Γ: the conductivity mass is 0.50, and α uses ⟨√m⟩² = 0.54. Summed over the polar modes, α is 1.68, and with a mean phonon of 29 meV the length √(ħ/2mω) is 15.7 Å. The polaron is bound by 49.4 meV, and its mass is 0.71. By direction and band, the masses run from about 0.30 to 1.0 or more, so one mass stands for them only roughly.", "Holes, at a point near k = (0, 0.59, 0): the conductivity mass is 1.8, and α uses ⟨√m⟩² = 1.8. Summed over the polar modes, α is 3.08, and with a mean phonon of 29 meV the length √(ħ/2mω) is 8.5 Å. The polaron is bound by 92.9 meV, and its mass is 3.5.", "With so narrow a calculated gap, ε∞ and a light band's mass can be far off, and the polarons' values with them."]}, "run_times": {"this_property": ["r²SCAN DFPT Γ-point phonons, permittivity and Born charges with their ground state (16 atoms, 192 k-points, further k-points of its own for the field's response): 2.2 min on 16 vCPUs (AMD EPYC).", "r²SCAN single point with band energies, 2 runs (16 atoms, 120 k-points): 9 s (bands at 105 k-points) and 12 s (bands at 197 k-points) on 16 vCPUs (AMD EPYC).", "r²SCAN single point with band energies (16 atoms, 120 k-points, bands at 1 k-point): 31 s on 4 vCPUs (Intel Xeon).", "Together these used 43 vCPU-minutes."]}}